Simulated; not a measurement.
{"formula": "NaSmCoWO6", "space_group": "P2_1", "property": "relaxed structure and formation energy", "method": {"name": "r²SCAN+U (U = 2.3 eV on Co and 3 eV on W)", "program": "our DFT code", "known_error": "On oxides and halides with a U in our tests, it missed measured formation enthalpies by 0.03 eV per atom and volumes by 1% on average. Its competing phases and elements may have used any of our builds. Put on one zero, their energies agreed within 0.13 meV per atom in nine of ten, but about one magnetic run in fifty ended in another state."}, "notes": ["A learned potential took the relaxation's first steps, and DFT finished it. No distortion of lower symmetry was looked for, except any that an order of spins or orbitals brings, so the crystal may be unstable against one.", "The values with spin–orbit coupling rest on a further run, with no atom moved and the spins started along c. All the others leave it out.", "The hull is built from a list of measured and predicted phases of these elements, in the same method. Most of those were relaxed by a learned potential and then loosely by DFT, which in a few left the potential's cell as it was.", "The energies of the metals with a U, and of O₂, F₂ and Cl₂, each have a shift that is fitted to measured formation enthalpies.", "A label such as O1 counts that element's sites, in the structure's order.", "Our list of phases has no other structure of this formula, so none was compared.", "Sm is calculated as trivalent, with its 4f electrons held in the core, so their moment and levels are left out. Its PAW file is pslibrary's, regenerated with an added f projector that was set by agreement with VASP.", "Holding 4f in the core leaves false steps in formation energy from one lanthanide to the next. In our tests against measurement, and relative to La₂O₃, the sesquioxides in plain r²SCAN are bound too weakly by 0.4 eV for each Pr, 0.25 for Nd and 0.1 for Sm, and too strongly by up to 0.1 for Tb to Er and 0.2 for Tm. Gd's and Lu's, with 4f in the valence, are 0.15 and 0.2 too weak on that scale. The steps are smaller in alloys. The energy above the hull mostly cancels these steps. A frozen 4f shell overstates the lanthanides' contraction. In our r²SCAN tests against measured cells, insulators' volumes were typically 2% too large with Pr or Nd and 1 to 2% too small with Dy to Tm, against 0.5% too large with Y, La or Lu. Sm's empty 4f level may really lie below the conduction band, and narrow the gap.", "Its gap is called direct or indirect in the zone of the magnetic cell, which is twice as large as the crystal's primitive cell and folds its bands.", "The formation energy isn't corrected for spin–orbit coupling.", "In our tests on oxides, the gap in r²SCAN with a U missed measured ones by 0.5 eV on average, and was about as often too wide as too narrow.", "With spin–orbit coupling a gap in r²SCAN+U is usually too narrow, so it needn't be nearer the real one than the gap without.", "Its values with spin–orbit coupling are our DFT code's without it, plus the changes that VASP finds in r²SCAN+U, since our DFT code can't add it with our PAW files that hold 4f electrons in the core.", "r²SCAN+U can choose the wrong magnetic order, or give one to a crystal that really has none."], "caution": "Some of these results are doubtful; see the notes after them.", "values": {"formation_energy_eV_per_atom": -2.527, "energy_above_hull_meV_per_atom": 0, "band_gap_eV": 2.88, "gap_is_direct": false, "least_direct_gap_eV": 2.92, "density_g_per_cm3": 7.24, "volume_Å3_per_atom": 11.75, "magnetic_order_without_4f_moments": "antiferromagnetic", "kind_of_order_is_decided_in_this_method": true, "net_moment_without_4f_moments_μB_per_formula_unit": 0.0, "band_gap_with_spin_orbit_eV": 2.75, "dimensions_of_bonding": 3, "is_polar": true, "nearest_neighbours_Å": {"W–O": 1.81, "Co–O": 2.07, "Sm–O": 2.32, "Na–O": 2.33}, "neighbours": {"Na": "8 O (4 at 2.33 to 2.45 and 4 at 2.80 to 2.86 Å) [2 more O at 3.14 to 3.17 Å]", "Sm": "8 O at 2.32 to 2.60 Å [1 more O at 3.18 Å]", "Co": "6 O at 2.07 to 2.15 Å [CoO₆ octahedron, angles 84 to 96°]", "W": "6 O at 1.81 to 2.10 Å [WO₆ octahedron, uneven bonds, angles 81 to 98°]", "O1 and O2": "1 W at 1.86 to 1.88 Å, 1 Co at 2.09 to 2.11 Å (W–O–Co 150 to 154°), 2 Na (1 at 2.35 to 2.38 and 1 at 2.80 to 2.81 Å) and 1 Sm at 2.59 to 2.60 Å", "O3": "1 Co at 2.09 Å, 1 W at 2.10 Å and 2 Sm at 2.32 and 2.38 Å", "O4": "1 W at 1.81 Å, 1 Co at 2.07 Å (W–O–Co 151°) and 2 Na at 2.33 and 2.45 Å", "O5 and O6": "1 W at 1.96 to 1.99 Å, 1 Co at 2.09 to 2.15 Å, 2 Sm at 2.36 to 2.49 Å and 1 Na at 2.85 to 2.86 Å"}, "shortest_distances_of_other_pairs_Å": {"Na–W": 3.15, "Sm–Co": 3.18, "Na–Co": 3.21, "Sm–W": 3.23, "Co–W": 3.76, "Sm–Sm": 3.78, "Na–Na": 3.84, "Na–Sm": 3.94}, "lowest_mixture_of_other_formulas": [{"formula": "Sm2WO6", "space_group": "P2/c", "share_of_atoms": 0.45, "formation_energy_eV_per_atom": -3.271, "structure_is_from": "the Materials Project"}, {"formula": "Na2WO4", "space_group": "Fd-3m", "share_of_atoms": 0.35, "formation_energy_eV_per_atom": -2.284, "structure_is_from": "the Materials Project"}, {"formula": "CoO", "space_group": "P6_3mc", "share_of_atoms": 0.2, "formation_energy_eV_per_atom": -1.233, "structure_is_from": "the Materials Project"}], "energy_above_that_mixture_meV_per_atom": -9}, "structure": {"cell": {"a": 5.415, "b": 5.543, "c": 7.83, "beta": 90.3}, "sites": [["Na", "2a", 0.246, 0, 0.0007], ["Sm", "2a", 0.2627, 0.0906, 0.5001], ["Co", "2a", 0.2505, 0.5391, 0.7525], ["W", "2a", 0.2418, 0.535, 0.2328], ["O", "2a", 0.0448, 0.219, 0.7793], ["O", "2a", 0.0715, 0.2414, 0.2148], ["O", "2a", 0.1563, 0.508, 0.4936], ["O", "2a", 0.3302, 0.5652, 0.0107], ["O", "2a", 0.4446, 0.8082, 0.3092], ["O", "2a", 0.4725, 0.835, 0.6927]], "relaxed_in": "r²SCAN+U (U = 2.3 eV on Co and 3 eV on W)", "before_relaxation": {"source": "a calculated one from the Open Quantum Materials Database", "space_group": "P2_1", "cell": {"a": 5.417, "b": 5.514, "c": 7.82, "beta": 90.32}, "sites": [["Na", "2a", 0.2492, 0, 0.0016], ["Sm", "2a", 0.2617, 0.0879, 0.5016], ["Co", "2a", 0.2492, 0.5377, 0.7545], ["W", "2a", 0.2412, 0.5334, 0.2332], ["O", "2a", 0.0495, 0.2176, 0.7808], ["O", "2a", 0.0691, 0.235, 0.2154], ["O", "2a", 0.157, 0.5083, 0.4943], ["O", "2a", 0.3309, 0.5612, 0.0087], ["O", "2a", 0.4458, 0.8102, 0.3077], ["O", "2a", 0.4704, 0.8313, 0.6926]]}}, "notes_on_the_results": {"notes": ["Through its 8 O, Na shares faces with 1 Co and 1 W, edges with 2 Na, 2 Sm, 2 Co and 2 W, and corners with 2 Na, 4 Sm, 1 Co and 1 W. Through its 8 O, Sm shares faces with 1 Co and 1 W, edges with 2 Na, 2 Sm, 2 Co and 2 W, and corners with 4 Na, 2 Sm, 1 Co and 1 W. Through its 6 O, Co shares faces with 1 Na and 1 Sm, edges with 2 Na and 2 Sm, and corners with 1 Na, 1 Sm and 6 W. Through its 6 O, W shares faces with 1 Na and 1 Sm, edges with 2 Na and 2 Sm, and corners with 1 Na, 1 Sm and 6 Co.", "The formation energy is relative to bcc Na, rhombohedral Sm, Co's fitted energy, W's fitted energy and O₂'s fitted energy.", "The CoO in the mixture lies 4 meV per atom below its usual form, which is in space group Fm-3m (COD 1533087).", "Occupations of the d shells' natural orbitals, out of 1 for each spin, with U = 2.3 eV on Co and 3 eV on W: Co, majority 1.00 × 2, 0.99 × 3 and minority 0.99 × 2, 0.12, 0.11, 0.04; W, 0.40 × 2, 0.35, 0.34, 0.33 in both spins.", "The electrons with a U may settle in several states, and this is the lowest that a search found in this cell.", "In VASP's r²SCAN+U, the gap with spin–orbit coupling is 2.60 eV, against 2.74 eV without it. Its band edges weren't searched for again with spin–orbit coupling, so its gap with that may be too wide. VASP's runs for spin–orbit coupling didn't start from its filling of the orbitals, and with a U they may have ended in others."]}, "run_times": {"relaxation_and_ground_state": ["The learned potential PET-OMat, first guess at the structure, which DFT may not use (20 atoms): 11 s on 4 vCPUs (AMD EPYC).", "Our DFT code, r²SCAN+U single point, 10 runs: from 18 s (20 atoms, 36 k-points, light settings) to 62 s (40 atoms, 12 k-points, spin-polarised, light settings) on 4 vCPUs (AMD EPYC), summing to 6.3 min.", "Our DFT code, r²SCAN+U single point, 12 runs (spin-polarised): from 13 s (20 atoms, 36 k-points, light settings) to 1.8 min (40 atoms, 96 k-points) on 16 vCPUs (AMD EPYC), summing to 7.0 min.", "Our DFT code, r²SCAN+U search for the lowest filling of the orbitals, 2 runs (spin-polarised, light settings): 85 s (40 atoms, 9 k-points) and 5.0 min (20 atoms, 12 k-points) on 4 vCPUs (AMD EPYC).", "Our DFT code, r²SCAN+U relaxation (20 atoms, 36 k-points, spin-polarised, 6 steps): 31 s on 16 vCPUs (AMD EPYC).", "Our DFT code, r²SCAN+U single point with band energies, 3 runs (40 atoms, 96 k-points, spin-polarised): from 1.7 min (bands at 10 k-points) to 3.1 min (bands at 72 k-points) on 16 vCPUs (AMD EPYC), summing to 6.9 min."]}}